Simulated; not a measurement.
{"formula": "Ca3P", "space_group": "Pnma", "property": "Bader charges", "method": {"name": "r²SCAN+rVV10, with Bader's analysis of the density", "program": "our DFT code", "known_error": "In our tests on over 100 crystals, our DFT code's and VASP's mean charges of an element differed by 0.01 e in the median, and by about 0.3 e at most, in perchlorates, where our DFT code's match a calculation with all the electrons."}, "notes": ["A Bader charge is not an oxidation state: in a salt it's usually smaller, and in an alloy it also counts how the atoms share the space.", "Our own script averages the atoms' charges, and gives any maximum of the density on a bond between two like atoms of a non-metal or metalloid to those atoms.", "Electrons between the atoms, as in an electride, count as an atom's unless the density has a maximum there."], "caution": "Some of these results are doubtful; see the notes after them.", "values": {"mean_charges_e": {"Ca": null, "P": -2.32}, "mean_basin_volumes_Å3": {"Ca": 20.1, "P": 43.5}, "electrons_outside_the_atoms_per_formula_unit": null}, "structure": {"cell": {"a": 7.459, "b": 9.928, "c": 6.593}, "sites": [["Ca", "4c", 0.0461, 0.25, 0.1609], ["Ca", "8d", 0.1706, 0.0693, 0.6734], ["P", "4c", 0.3785, 0.25, 0.9338]], "relaxed_in": "r²SCAN+rVV10", "starting_structure": "a calculated one from the Alexandria database"}, "ground_state": {"method": "r²SCAN+rVV10", "program": "our DFT code", "energy_above_hull_meV_per_atom": 93, "magnetic_order": "ferromagnetic", "kind_of_order_is_decided_in_this_method": false}, "notes_on_the_results": {"notes": ["The density has maxima away from the nuclei, whose 1.04 electrons per formula unit belong to no atom.", "Some are so faint that a small change of the density could remove them. Ca has +1.12 e with them and about +0.77 without, so its charge is not settled.", "The basins leave out 15% of the cell, where the density is under 0.001 electrons per bohr³ or belongs to no atom.", "The remaining notes are on the crystal's structure and ground state.", "DFT often gives a metal weak moments that the real one lacks, so this one's may not be real."]}, "run_times": {"this_property": ["Our DFT code, r²SCAN+rVV10 single point with Bader charges (16 atoms, 200 k-points, spin-polarised): 2.2 min on 16 vCPUs (Intel Xeon)."]}}